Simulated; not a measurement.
{"material": "amorphous Zr₀.₉Hf₀.₁O₂ on GaN", "family": "amorphous insulators on GaN and silicon carbide", "design": {"channel": "GaN", "host": "Zr", "guest": "Hf", "share": 0.1, "nitrogen": 0}, "what": "one periodic stack of amorphous Zr₀.₉Hf₀.₁O₂ and GaN(0001), with two interfaces", "formula": "Ga120Hf4Zr31H18N120O79", "method": "Quenched from the melt with the learned potential PET-MAD, and partly relaxed in r²SCAN with the channel's inner planes held. The barriers use this stack's line-up, HSE06 edges for the channel, and dielectric-dependent PBE0 edges for the vibrating glass. The channel is two mirrored halves, whose backs are capped with hydrogen and face each other across a gap.", "check_against_measurements": {"summary": "Barriers for holes were compared with 18 photoemission values from three groups, mostly of simple oxides on GaN. A change of insulator within one group's values was 0.63 eV off, against 1.03 eV for predicting no change, but among the metal oxides alone it was hardly better than predicting no change. Barriers for electrons failed the same check (1.6 eV off, no better than no change), and oxynitrides, the interface's own dipole and the other properties are unchecked.", "properties": {"barrier for holes": {"bar": "missed, with an error in a change of 0.63 eV, where 0.5 was allowed and predicting no change gives 1.03", "least_change_taken_as_resolved": "0.65 eV"}}, "failed": {"barrier for electrons": "an error in a change of 1.63 eV, against a bar of 0.50 and 1.60 for predicting no change"}}, "caveats": ["The hybrid's gaps of these glasses can miss those of real films by about 2 eV either way. Silica's is 9.9 eV against a measured 8.9 (Afanas'ev and Stesmans, 2000), and MgO's barriers on GaN are 2.3 eV for holes and 0.1 for electrons, against a measured 1.2 and 2.8 (Supardan and colleagues, 2019)."], "caution": "Some of these results are doubtful; see the notes after them.", "against_photoemission": "This very pair wasn't compared. In the check's ZrO₂ on GaN, the insulator's conduction edge over the channel's valence edge is 0.32 eV below one group's measured value, and the barrier for holes is 0.75 eV above one group's measured value. This design may miss by another amount.", "quench_ps": 13.8, "barriers_ev": {"electrons": 1.674, "holes": 0.749}, "r2scan_gap_at_one_k_point_ev": 2.42, "largest_force_left_ev_angstrom": 0.073, "structure_from_learned_potential": {"lattice_angstrom": [[9.567, 5.524, 0.0], [-9.567, 5.524, 0.0], [0.0, 0.0, 44.449]], "sites_fractional": [["Ga", 0.9991, 0.5044, 0.6307], ["Ga", 0.1668, 0.8341, 0.6304], ["Ga", 0.9997, 0.0005, 0.6308], ["Ga", 0.166, 0.3358, 0.6304], ["Ga", 0.3296, 0.6668, 0.6304], ["Ga", 0.3332, 0.1683, 0.6307], ["Ga", 0.5009, 0.501, 0.6302], ["Ga", 0.6679, 0.8357, 0.6311], ["Ga", 0.5023, 0.0038, 0.6313], ["Ga", 0.6669, 0.3352, 0.6306], ["Ga", 0.8351, 0.6695, 0.6329], ["Ga", 0.835, 0.1676, 0.6302], ["N", 0.1662, 0.6678, 0.6159], ["N", 0.3347, 0.0028, 0.6165], ["N", 0.1661, 0.1682, 0.617], ["N", 0.3343, 0.5012, 0.6166], ["N", 0.4995, 0.8344, 0.6176], ["N", 0.4998, 0.3348, 0.6167], ["N", 0.6683, 0.6679, 0.6173], ["N", 0.8334, 0.9998, 0.6164], ["N", 0.668, 0.1696, 0.6163], ["N", 0.8323, 0.5033, 0.6172], ["N", 0.9993, 0.8339, 0.617], ["N", 0.0, 0.3373, 0.6166], ["Ga", 0.1666, 0.6668, 0.5724], ["Ga", 0.3337, 0.0004, 0.5728], ["Ga", 0.1666, 0.1667, 0.5728], ["Ga", 0.3335, 0.5001, 0.5726], ["Ga", 0.5001, 0.8337, 0.5731], ["Ga", 0.5, 0.3333, 0.5726], ["Ga", 0.6675, 0.6669, 0.5731], ["Ga", 0.8334, 0.9999, 0.5726], ["Ga", 0.6667, 0.167, 0.5727], ["Ga", 0.8333, 0.5008, 0.573], ["Ga", 0.9997, 0.8331, 0.573], ["Ga", 0.9999, 0.334, 0.5727], ["N", 0.0, 0.5, 0.5584], ["N", 0.1667, 0.8333, 0.5584], ["N", 0.0, 0.0, 0.5584], ["N", 0.1667, 0.3333, 0.5584], ["N", 0.3333, 0.6667, 0.5584], ["N", 0.3333, 0.1667, 0.5584], ["N", 0.5, 0.5, 0.5584], ["N", 0.6667, 0.8333, 0.5584], ["N", 0.5, 0.0, 0.5584], ["N", 0.6667, 0.3333, 0.5584], ["N", 0.8333, 0.6667, 0.5584], ["N", 0.8333, 0.1667, 0.5584], ["Ga", 0.0, 0.5, 0.5144], ["Ga", 0.1667, 0.8333, 0.5144], ["Ga", 0.0, 0.0, 0.5144], ["Ga", 0.1667, 0.3333, 0.5144], ["Ga", 0.3333, 0.6667, 0.5144], ["Ga", 0.3333, 0.1667, 0.5144], ["Ga", 0.5, 0.5, 0.5144], ["Ga", 0.6667, 0.8333, 0.5144], ["Ga", 0.5, 0.0, 0.5144], ["Ga", 0.6667, 0.3333, 0.5144], ["Ga", 0.8333, 0.6667, 0.5144], ["Ga", 0.8333, 0.1667, 0.5144], ["N", 0.1667, 0.6667, 0.5], ["N", 0.3333, 1.0, 0.5], ["N", 0.1667, 0.1667, 0.5], ["N", 0.3333, 0.5, 0.5], ["N", 0.5, 0.8333, 0.5], ["N", 0.5, 0.3333, 0.5], ["N", 0.6667, 0.6667, 0.5], ["N", 0.8333, 1.0, 0.5], ["N", 0.6667, 0.1667, 0.5], ["N", 0.8333, 0.5, 0.5], ["N", 0.0, 0.8333, 0.5], ["N", 1.0, 0.3333, 0.5], ["Ga", 0.1667, 0.6667, 0.4559], ["Ga", 0.3333, 1.0, 0.4559], ["Ga", 0.1667, 0.1667, 0.4559], ["Ga", 0.3333, 0.5, 0.4559], ["Ga", 0.5, 0.8333, 0.4559], ["Ga", 0.5, 0.3333, 0.4559], ["Ga", 0.6667, 0.6667, 0.4559], ["Ga", 0.8333, 1.0, 0.4559], ["Ga", 0.6667, 0.1667, 0.4559], ["Ga", 0.8333, 0.5, 0.4559], ["Ga", 0.0, 0.8333, 0.4559], ["Ga", 1.0, 0.3333, 0.4559], ["N", 0.0, 0.5, 0.4415], ["N", 0.1667, 0.8333, 0.4415], ["N", 0.0, 0.0, 0.4415], ["N", 0.1667, 0.3333, 0.4415], ["N", 0.3333, 0.6667, 0.4415], ["N", 0.3333, 0.1667, 0.4415], ["N", 0.5, 0.5, 0.4415], ["N", 0.6667, 0.8333, 0.4415], ["N", 0.5, 0.0, 0.4415], ["N", 0.6667, 0.3333, 0.4415], ["N", 0.8333, 0.6667, 0.4415], ["N", 0.8333, 0.1667, 0.4415], ["Ga", 0.0, 0.5, 0.3975], ["Ga", 0.1667, 0.8333, 0.3975], ["Ga", 0.0, 0.0, 0.3975], ["Ga", 0.1667, 0.3333, 0.3975], ["Ga", 0.3333, 0.6667, 0.3975], ["Ga", 0.3333, 0.1667, 0.3975], ["Ga", 0.5, 0.5, 0.3975], ["Ga", 0.6667, 0.8333, 0.3975], ["Ga", 0.5, 0.0, 0.3975], ["Ga", 0.6667, 0.3333, 0.3975], ["Ga", 0.8333, 0.6667, 0.3975], ["Ga", 0.8333, 0.1667, 0.3975], ["N", 0.1667, 0.6667, 0.3831], ["N", 0.3333, 1.0, 0.3831], ["N", 0.1667, 0.1667, 0.3831], ["N", 0.3333, 0.5, 0.3831], ["N", 0.5, 0.8333, 0.3831], ["N", 0.5, 0.3333, 0.3831], ["N", 0.6667, 0.6667, 0.3831], ["N", 0.8333, 1.0, 0.3831], ["N", 0.6667, 0.1667, 0.3831], ["N", 0.8333, 0.5, 0.3831], ["N", 0.0, 0.8333, 0.3831], ["N", 1.0, 0.3333, 0.3831], ["H", 0.3333, 1.0, 0.3602], ["H", 0.1667, 0.1667, 0.3602], ["H", 0.3333, 0.5, 0.3602], ["H", 0.5, 0.8333, 0.3602], ["H", 0.6667, 0.6667, 0.3602], ["H", 0.6667, 0.1667, 0.3602], ["H", 0.8333, 0.5, 0.3602], ["H", 0.0, 0.8333, 0.3602], ["H", 1.0, 0.3333, 0.3602], ["Ga", 0.9973, 0.498, 0.9997], ["Ga", 0.1654, 0.835, 0.9997], ["Ga", 0.9995, 0.9985, 0.0003], ["Ga", 0.1651, 0.3338, 0.0049], ["Ga", 0.3341, 0.6657, 0.0016], ["Ga", 0.3322, 0.1665, 0.0011], ["Ga", 0.5, 0.4952, 0.9966], ["Ga", 0.6643, 0.8309, 0.9994], ["Ga", 0.4966, 0.9998, 0.002], ["Ga", 0.671, 0.3351, 0.9984], ["Ga", 0.8333, 0.6628, 0.9987], ["Ga", 0.8336, 0.1632, 0.0006], ["N", 0.1653, 0.6667, 0.0137], ["N", 0.3302, 0.9994, 0.0154], ["N", 0.1646, 0.1645, 0.0155], ["N", 0.338, 0.5001, 0.0149], ["N", 0.4999, 0.8337, 0.0147], ["N", 0.5027, 0.3317, 0.0135], ["N", 0.6654, 0.6634, 0.0125], ["N", 0.832, 0.9959, 0.0145], ["N", 0.6671, 0.1672, 0.0141], ["N", 0.8328, 0.4984, 0.0145], ["N", 0.9974, 0.8315, 0.0143], ["N", 0.9954, 0.332, 0.0156], ["Ga", 0.1662, 0.6668, 0.0581], ["Ga", 0.3326, 0.9998, 0.0589], ["Ga", 0.1663, 0.1654, 0.0591], ["Ga", 0.3357, 0.5007, 0.0587], ["Ga", 0.5006, 0.8336, 0.0586], ["Ga", 0.5011, 0.3337, 0.0577], ["Ga", 0.6665, 0.6658, 0.0572], ["Ga", 0.8332, 0.9993, 0.0583], ["Ga", 0.6671, 0.1677, 0.0582], ["Ga", 0.833, 0.4997, 0.0582], ["Ga", 0.9994, 0.8328, 0.0581], ["Ga", 0.9985, 0.3333, 0.0591], ["N", 0.0, 0.5, 0.0728], ["N", 0.1667, 0.8333, 0.0728], ["N", 0.0, 0.0, 0.0728], ["N", 0.1667, 0.3333, 0.0728], ["N", 0.3333, 0.6667, 0.0728], ["N", 0.3333, 0.1667, 0.0728], ["N", 0.5, 0.5, 0.0728], ["N", 0.6667, 0.8333, 0.0728], ["N", 0.5, 0.0, 0.0728], ["N", 0.6667, 0.3333, 0.0728], ["N", 0.8333, 0.6667, 0.0728], ["N", 0.8333, 0.1667, 0.0728], ["Ga", 0.0, 0.5, 0.1169], ["Ga", 0.1667, 0.8333, 0.1169], ["Ga", 0.0, 0.0, 0.1169], ["Ga", 0.1667, 0.3333, 0.1169], ["Ga", 0.3333, 0.6667, 0.1169], ["Ga", 0.3333, 0.1667, 0.1169], ["Ga", 0.5, 0.5, 0.1169], ["Ga", 0.6667, 0.8333, 0.1169], ["Ga", 0.5, 0.0, 0.1169], ["Ga", 0.6667, 0.3333, 0.1169], ["Ga", 0.8333, 0.6667, 0.1169], ["Ga", 0.8333, 0.1667, 0.1169], ["N", 0.1667, 0.6667, 0.1313], ["N", 0.3333, 1.0, 0.1313], ["N", 0.1667, 0.1667, 0.1313], ["N", 0.3333, 0.5, 0.1313], ["N", 0.5, 0.8333, 0.1313], ["N", 0.5, 0.3333, 0.1313], ["N", 0.6667, 0.6667, 0.1313], ["N", 0.8333, 1.0, 0.1313], ["N", 0.6667, 0.1667, 0.1313], ["N", 0.8333, 0.5, 0.1313], ["N", 0.0, 0.8333, 0.1313], ["N", 1.0, 0.3333, 0.1313], ["Ga", 0.1667, 0.6667, 0.1753], ["Ga", 0.3333, 1.0, 0.1753], ["Ga", 0.1667, 0.1667, 0.1753], ["Ga", 0.3333, 0.5, 0.1753], ["Ga", 0.5, 0.8333, 0.1753], ["Ga", 0.5, 0.3333, 0.1753], ["Ga", 0.6667, 0.6667, 0.1753], ["Ga", 0.8333, 1.0, 0.1753], ["Ga", 0.6667, 0.1667, 0.1753], ["Ga", 0.8333, 0.5, 0.1753], ["Ga", 0.0, 0.8333, 0.1753], ["Ga", 1.0, 0.3333, 0.1753], ["N", 0.0, 0.5, 0.1897], ["N", 0.1667, 0.8333, 0.1897], ["N", 0.0, 0.0, 0.1897], ["N", 0.1667, 0.3333, 0.1897], ["N", 0.3333, 0.6667, 0.1897], ["N", 0.3333, 0.1667, 0.1897], ["N", 0.5, 0.5, 0.1897], ["N", 0.6667, 0.8333, 0.1897], ["N", 0.5, 0.0, 0.1897], ["N", 0.6667, 0.3333, 0.1897], ["N", 0.8333, 0.6667, 0.1897], ["N", 0.8333, 0.1667, 0.1897], ["Ga", 0.0, 0.5, 0.2337], ["Ga", 0.1667, 0.8333, 0.2337], ["Ga", 0.0, 0.0, 0.2337], ["Ga", 0.1667, 0.3333, 0.2337], ["Ga", 0.3333, 0.6667, 0.2337], ["Ga", 0.3333, 0.1667, 0.2337], ["Ga", 0.5, 0.5, 0.2337], ["Ga", 0.6667, 0.8333, 0.2337], ["Ga", 0.5, 0.0, 0.2337], ["Ga", 0.6667, 0.3333, 0.2337], ["Ga", 0.8333, 0.6667, 0.2337], ["Ga", 0.8333, 0.1667, 0.2337], ["N", 0.1667, 0.6667, 0.2481], ["N", 0.3333, 1.0, 0.2481], ["N", 0.1667, 0.1667, 0.2481], ["N", 0.3333, 0.5, 0.2481], ["N", 0.5, 0.8333, 0.2481], ["N", 0.5, 0.3333, 0.2481], ["N", 0.6667, 0.6667, 0.2481], ["N", 0.8333, 1.0, 0.2481], ["N", 0.6667, 0.1667, 0.2481], ["N", 0.8333, 0.5, 0.2481], ["N", 0.0, 0.8333, 0.2481], ["N", 1.0, 0.3333, 0.2481], ["H", 0.3333, 1.0, 0.2711], ["H", 0.1667, 0.1667, 0.2711], ["H", 0.3333, 0.5, 0.2711], ["H", 0.5, 0.8333, 0.2711], ["H", 0.6667, 0.6667, 0.2711], ["H", 0.6667, 0.1667, 0.2711], ["H", 0.8333, 0.5, 0.2711], ["H", 0.0, 0.8333, 0.2711], ["H", 1.0, 0.3333, 0.2711], ["O", 0.3522, 0.8902, 0.732], ["O", 0.0166, 0.6489, 0.9051], ["Zr", 0.4254, 0.2778, 0.8021], ["O", 0.7017, 0.3389, 0.9554], ["O", 0.6748, 0.481, 0.725], ["Zr", 0.2429, 0.7817, 0.8755], ["O", 0.3124, 0.1656, 0.9596], ["Zr", 0.6721, 0.5676, 0.8577], ["O", 0.6517, 0.9812, 0.9097], ["O", 0.8108, 0.584, 0.7863], ["O", 0.6976, 0.0874, 0.7366], ["O", 0.3184, 0.6411, 0.6722], ["O", 0.4041, 0.9427, 0.8582], ["O", 0.6024, 0.4174, 0.8248], ["Zr", 0.8419, 0.843, 0.7023], ["O", 0.0031, 0.4888, 0.958], ["O", 0.5088, 0.027, 0.6726], ["O", 0.5026, 0.5005, 0.6735], ["O", 0.322, 0.5661, 0.7257], ["O", 0.8945, 0.7383, 0.7322], ["Zr", 0.6141, 0.055, 0.8627], ["O", 0.2934, 0.6557, 0.8434], ["Zr", 0.4816, 0.7822, 0.9268], ["O", 0.0786, 0.6219, 0.8005], ["O", 0.1796, 0.378, 0.8511], ["O", 0.9549, 0.9006, 0.7966], ["Zr", 0.5254, 0.3741, 0.9202], ["O", 0.1506, 0.8592, 0.7756], ["Zr", 0.6606, 0.148, 0.9361], ["Zr", 0.0938, 0.0002, 0.763], ["O", 0.024, 0.4177, 0.9025], ["Zr", 0.1721, 0.4961, 0.9353], ["O", 0.2558, 0.3915, 0.9121], ["O", 0.0219, 0.0697, 0.8498], ["O", 0.8477, 0.6826, 0.6754], ["Zr", 0.222, 0.7301, 0.765], ["O", 0.3724, 0.8772, 0.9133], ["Zr", 0.1336, 0.4872, 0.6994], ["O", 0.8162, 0.0947, 0.8565], ["O", 0.8024, 0.763, 0.8413], ["O", 0.999, 0.0059, 0.9577], ["Zr", 0.1741, 0.0409, 0.8626], ["Zr", 0.8708, 0.458, 0.9197], ["O", 0.9632, 0.0263, 0.7305], ["O", 0.484, 0.0124, 0.9607], ["O", 0.4994, 0.5917, 0.8383], ["Zr", 0.8864, 0.5631, 0.709], ["O", 0.0903, 0.614, 0.7294], ["Zr", 0.1638, 0.2016, 0.9345], ["Hf", 0.1361, 0.487, 0.8181], ["O", 0.648, 0.2075, 0.8371], ["O", 0.8623, 0.6514, 0.9584], ["Zr", 0.1345, 0.1703, 0.7009], ["O", 0.1846, 0.8447, 0.671], ["Zr", 0.9664, 0.7335, 0.8149], ["Zr", 0.7027, 0.1922, 0.6966], ["O", 0.6555, 0.8346, 0.9575], ["Zr", 0.8998, 0.2223, 0.7601], ["O", 0.8689, 0.8446, 0.908], ["Zr", 0.8294, 0.9556, 0.8255], ["Zr", 0.779, 0.3867, 0.8175], ["Zr", 0.4895, 0.6535, 0.6949], ["O", 0.5081, 0.1787, 0.9137], ["Zr", 0.8245, 0.9704, 0.9295], ["O", 0.6469, 0.7252, 0.7258], ["O", 0.2297, 0.1997, 0.7764], ["O", 0.6635, 0.8148, 0.673], ["O", 0.8229, 0.1575, 0.671], ["O", 0.17, 0.9097, 0.8996], ["O", 0.3337, 0.1759, 0.6731], ["O", 0.0863, 0.3084, 0.7275], ["O", 0.9879, 0.1466, 0.9097], ["O", 0.8133, 0.1348, 0.9593], ["Hf", 0.4842, 0.7314, 0.8106], ["O", 0.4728, 0.4573, 0.7731], ["O", 0.9472, 0.3767, 0.8383], ["O", 0.8553, 0.5637, 0.8445], ["O", 0.4295, 0.861, 0.7842], ["O", 0.8642, 0.3653, 0.7169], ["O", 0.1531, 0.3374, 0.9639], ["O", 0.3371, 0.6569, 0.9599], ["O", 0.3225, 0.1687, 0.8366], ["O", 0.7178, 0.4965, 0.9014], ["O", 0.5095, 0.1704, 0.72], ["O", 0.4793, 0.4304, 0.8814], ["O", 0.5356, 0.6881, 0.8978], ["O", 0.3318, 0.3235, 0.7206], ["Zr", 0.679, 0.6175, 0.7626], ["Zr", 0.9866, 0.2614, 0.8717], ["O", 0.3024, 0.5878, 0.7849], ["O", 0.0914, 0.3482, 0.7838], ["O", 0.6129, 0.8988, 0.835], ["O", 0.648, 0.751, 0.7882], ["O", 0.5055, 0.4675, 0.956], ["Zr", 0.2711, 0.4055, 0.7581], ["Hf", 0.5054, 0.3395, 0.7016], ["Hf", 0.3251, 0.0192, 0.9305], ["O", 0.6617, 0.3386, 0.6728], ["O", 0.4932, 0.169, 0.7822], ["O", 0.8159, 0.3184, 0.7792], ["O", 0.2667, 0.1565, 0.9033], ["O", 0.8513, 0.0753, 0.7894], ["O", 0.0064, 0.5284, 0.6724], ["Zr", 0.5152, 0.0347, 0.7577], ["O", 0.1238, 0.843, 0.8454], ["O", 0.1959, 0.0353, 0.7216], ["O", 0.1673, 0.8672, 0.9587], ["Zr", 0.3245, 0.9892, 0.6958], ["Zr", 0.3632, 0.5307, 0.8745], ["Zr", 0.9926, 0.7882, 0.9292], ["O", 0.284, 0.6363, 0.9013], ["O", 0.9955, 0.0023, 0.6729], ["O", 0.1522, 0.3338, 0.6721], ["O", 0.7707, 0.256, 0.8993]]}, "structure_after_r2scan": {"lattice_angstrom": [[9.567, 5.524, 0.0], [-9.567, 5.524, 0.0], [0.0, 0.0, 44.449]], "sites_fractional": [["Ga", 0.9996, 0.5035, 0.6311], ["Ga", 0.167, 0.8335, 0.6306], ["Ga", 0.0001, 1.0, 0.631], ["Ga", 0.1662, 0.335, 0.6305], ["Ga", 0.3302, 0.6661, 0.6305], ["Ga", 0.3333, 0.1675, 0.6309], ["Ga", 0.5011, 0.5004, 0.6305], ["Ga", 0.6685, 0.8352, 0.6312], ["Ga", 0.5022, 0.0033, 0.6314], ["Ga", 0.6669, 0.3343, 0.6307], ["Ga", 0.8355, 0.6689, 0.6331], ["Ga", 0.8348, 0.1669, 0.6303], ["N", 0.1665, 0.6672, 0.616], ["N", 0.3349, 0.0024, 0.6164], ["N", 0.1664, 0.1676, 0.617], ["N", 0.3348, 0.5005, 0.6165], ["N", 0.5, 0.834, 0.6176], ["N", 0.5, 0.3342, 0.6168], ["N", 0.6686, 0.6671, 0.6173], ["N", 0.8339, 0.9996, 0.6164], ["N", 0.6679, 0.169, 0.6162], ["N", 0.8328, 0.5026, 0.6173], ["N", 0.9996, 0.8335, 0.617], ["N", 0.0002, 0.3366, 0.6167], ["Ga", 0.1666, 0.6668, 0.5726], ["Ga", 0.3338, 0.0004, 0.5729], ["Ga", 0.1666, 0.1666, 0.5729], ["Ga", 0.3336, 0.5, 0.5727], ["Ga", 0.5001, 0.8337, 0.5732], ["Ga", 0.5, 0.3333, 0.5728], ["Ga", 0.6676, 0.6668, 0.5732], ["Ga", 0.8334, 0.9998, 0.5728], ["Ga", 0.6667, 0.1669, 0.5728], ["Ga", 0.8334, 0.5008, 0.5732], ["Ga", 0.9997, 0.8331, 0.5731], ["Ga", 0.9999, 0.334, 0.5729], ["N", 0.0, 0.5, 0.5584], ["N", 0.1667, 0.8333, 0.5584], ["N", 0.0, 0.0, 0.5584], ["N", 0.1667, 0.3333, 0.5584], ["N", 0.3333, 0.6667, 0.5584], ["N", 0.3333, 0.1667, 0.5584], ["N", 0.5, 0.5, 0.5584], ["N", 0.6667, 0.8333, 0.5584], ["N", 0.5, 0.0, 0.5584], ["N", 0.6667, 0.3333, 0.5584], ["N", 0.8333, 0.6667, 0.5584], ["N", 0.8333, 0.1667, 0.5584], ["Ga", 0.0, 0.5, 0.5144], ["Ga", 0.1667, 0.8333, 0.5144], ["Ga", 0.0, 0.0, 0.5144], ["Ga", 0.1667, 0.3333, 0.5144], ["Ga", 0.3333, 0.6667, 0.5144], ["Ga", 0.3333, 0.1667, 0.5144], ["Ga", 0.5, 0.5, 0.5144], ["Ga", 0.6667, 0.8333, 0.5144], ["Ga", 0.5, 0.0, 0.5144], ["Ga", 0.6667, 0.3333, 0.5144], ["Ga", 0.8333, 0.6667, 0.5144], ["Ga", 0.8333, 0.1667, 0.5144], ["N", 0.1667, 0.6667, 0.5], ["N", 0.3333, 1.0, 0.5], ["N", 0.1667, 0.1667, 0.5], ["N", 0.3333, 0.5, 0.5], ["N", 0.5, 0.8333, 0.5], ["N", 0.5, 0.3333, 0.5], ["N", 0.6667, 0.6667, 0.5], ["N", 0.8333, 1.0, 0.5], ["N", 0.6667, 0.1667, 0.5], ["N", 0.8333, 0.5, 0.5], ["N", 0.0, 0.8333, 0.5], ["N", 1.0, 0.3333, 0.5], ["Ga", 0.1667, 0.6667, 0.4559], ["Ga", 0.3333, 1.0, 0.4559], ["Ga", 0.1667, 0.1667, 0.4559], ["Ga", 0.3333, 0.5, 0.4559], ["Ga", 0.5, 0.8333, 0.4559], ["Ga", 0.5, 0.3333, 0.4559], ["Ga", 0.6667, 0.6667, 0.4559], ["Ga", 0.8333, 1.0, 0.4559], ["Ga", 0.6667, 0.1667, 0.4559], ["Ga", 0.8333, 0.5, 0.4559], ["Ga", 0.0, 0.8333, 0.4559], ["Ga", 1.0, 0.3333, 0.4559], ["N", 0.0, 0.5, 0.4415], ["N", 0.1667, 0.8333, 0.4415], ["N", 0.0, 0.0, 0.4415], ["N", 0.1667, 0.3333, 0.4415], ["N", 0.3333, 0.6667, 0.4415], ["N", 0.3333, 0.1667, 0.4415], ["N", 0.5, 0.5, 0.4415], ["N", 0.6667, 0.8333, 0.4415], ["N", 0.5, 0.0, 0.4415], ["N", 0.6667, 0.3333, 0.4415], ["N", 0.8333, 0.6667, 0.4415], ["N", 0.8333, 0.1667, 0.4415], ["Ga", 0.0, 0.5, 0.3975], ["Ga", 0.1667, 0.8333, 0.3975], ["Ga", 0.0, 0.0, 0.3975], ["Ga", 0.1667, 0.3333, 0.3975], ["Ga", 0.3333, 0.6667, 0.3975], ["Ga", 0.3333, 0.1667, 0.3975], ["Ga", 0.5, 0.5, 0.3975], ["Ga", 0.6667, 0.8333, 0.3975], ["Ga", 0.5, 0.0, 0.3975], ["Ga", 0.6667, 0.3333, 0.3975], ["Ga", 0.8333, 0.6667, 0.3975], ["Ga", 0.8333, 0.1667, 0.3975], ["N", 0.1667, 0.6667, 0.3831], ["N", 0.3333, 1.0, 0.3831], ["N", 0.1667, 0.1667, 0.3831], ["N", 0.3333, 0.5, 0.3831], ["N", 0.5, 0.8333, 0.3831], ["N", 0.5, 0.3333, 0.3831], ["N", 0.6667, 0.6667, 0.3831], ["N", 0.8333, 1.0, 0.3831], ["N", 0.6667, 0.1667, 0.3831], ["N", 0.8333, 0.5, 0.3831], ["N", 0.0, 0.8333, 0.3831], ["N", 1.0, 0.3333, 0.3831], ["H", 0.3333, 1.0, 0.3602], ["H", 0.1667, 0.1667, 0.3602], ["H", 0.3333, 0.5, 0.3602], ["H", 0.5, 0.8333, 0.3602], ["H", 0.6667, 0.6667, 0.3602], ["H", 0.6667, 0.1667, 0.3602], ["H", 0.8333, 0.5, 0.3602], ["H", 0.0, 0.8333, 0.3602], ["H", 1.0, 0.3333, 0.3602], ["Ga", 0.9978, 0.498, 0.9995], ["Ga", 0.1653, 0.8354, 0.9996], ["Ga", 0.9995, 0.999, 0.0004], ["Ga", 0.1655, 0.3346, 0.0046], ["Ga", 0.3341, 0.6658, 0.0012], ["Ga", 0.3323, 0.1671, 0.001], ["Ga", 0.5004, 0.4961, 0.997], ["Ga", 0.6644, 0.8311, 0.9994], ["Ga", 0.4962, 0.9998, 0.0021], ["Ga", 0.6714, 0.3358, 0.9983], ["Ga", 0.8341, 0.6638, 0.9991], ["Ga", 0.8334, 0.1634, 0.0005], ["N", 0.1655, 0.6669, 0.0135], ["N", 0.33, 0.9998, 0.0154], ["N", 0.165, 0.1654, 0.0154], ["N", 0.3381, 0.5008, 0.0149], ["N", 0.4998, 0.8337, 0.0147], ["N", 0.5032, 0.3321, 0.0135], ["N", 0.666, 0.6641, 0.0128], ["N", 0.8319, 0.9964, 0.0146], ["N", 0.6671, 0.1677, 0.0141], ["N", 0.8335, 0.4985, 0.0144], ["N", 0.9983, 0.8326, 0.0144], ["N", 0.9958, 0.3322, 0.0155], ["Ga", 0.1661, 0.6668, 0.0579], ["Ga", 0.3324, 0.9998, 0.0588], ["Ga", 0.1663, 0.1656, 0.059], ["Ga", 0.3356, 0.5008, 0.0586], ["Ga", 0.5005, 0.8335, 0.0585], ["Ga", 0.5011, 0.3338, 0.0577], ["Ga", 0.6665, 0.666, 0.0573], ["Ga", 0.8331, 0.9994, 0.0583], ["Ga", 0.6671, 0.1678, 0.0581], ["Ga", 0.8331, 0.4996, 0.0581], ["Ga", 0.9995, 0.833, 0.0581], ["Ga", 0.9985, 0.3333, 0.0589], ["N", 0.0, 0.5, 0.0728], ["N", 0.1667, 0.8333, 0.0728], ["N", 0.0, 0.0, 0.0728], ["N", 0.1667, 0.3333, 0.0728], ["N", 0.3333, 0.6667, 0.0728], ["N", 0.3333, 0.1667, 0.0728], ["N", 0.5, 0.5, 0.0728], ["N", 0.6667, 0.8333, 0.0728], ["N", 0.5, 0.0, 0.0728], ["N", 0.6667, 0.3333, 0.0728], ["N", 0.8333, 0.6667, 0.0728], ["N", 0.8333, 0.1667, 0.0728], ["Ga", 0.0, 0.5, 0.1169], ["Ga", 0.1667, 0.8333, 0.1169], ["Ga", 0.0, 0.0, 0.1169], ["Ga", 0.1667, 0.3333, 0.1169], ["Ga", 0.3333, 0.6667, 0.1169], ["Ga", 0.3333, 0.1667, 0.1169], ["Ga", 0.5, 0.5, 0.1169], ["Ga", 0.6667, 0.8333, 0.1169], ["Ga", 0.5, 0.0, 0.1169], ["Ga", 0.6667, 0.3333, 0.1169], ["Ga", 0.8333, 0.6667, 0.1169], ["Ga", 0.8333, 0.1667, 0.1169], ["N", 0.1667, 0.6667, 0.1313], ["N", 0.3333, 1.0, 0.1313], ["N", 0.1667, 0.1667, 0.1313], ["N", 0.3333, 0.5, 0.1313], ["N", 0.5, 0.8333, 0.1313], ["N", 0.5, 0.3333, 0.1313], ["N", 0.6667, 0.6667, 0.1313], ["N", 0.8333, 1.0, 0.1313], ["N", 0.6667, 0.1667, 0.1313], ["N", 0.8333, 0.5, 0.1313], ["N", 0.0, 0.8333, 0.1313], ["N", 1.0, 0.3333, 0.1313], ["Ga", 0.1667, 0.6667, 0.1753], ["Ga", 0.3333, 1.0, 0.1753], ["Ga", 0.1667, 0.1667, 0.1753], ["Ga", 0.3333, 0.5, 0.1753], ["Ga", 0.5, 0.8333, 0.1753], ["Ga", 0.5, 0.3333, 0.1753], ["Ga", 0.6667, 0.6667, 0.1753], ["Ga", 0.8333, 1.0, 0.1753], ["Ga", 0.6667, 0.1667, 0.1753], ["Ga", 0.8333, 0.5, 0.1753], ["Ga", 0.0, 0.8333, 0.1753], ["Ga", 1.0, 0.3333, 0.1753], ["N", 0.0, 0.5, 0.1897], ["N", 0.1667, 0.8333, 0.1897], ["N", 0.0, 0.0, 0.1897], ["N", 0.1667, 0.3333, 0.1897], ["N", 0.3333, 0.6667, 0.1897], ["N", 0.3333, 0.1667, 0.1897], ["N", 0.5, 0.5, 0.1897], ["N", 0.6667, 0.8333, 0.1897], ["N", 0.5, 0.0, 0.1897], ["N", 0.6667, 0.3333, 0.1897], ["N", 0.8333, 0.6667, 0.1897], ["N", 0.8333, 0.1667, 0.1897], ["Ga", 0.0, 0.5, 0.2337], ["Ga", 0.1667, 0.8333, 0.2337], ["Ga", 0.0, 0.0, 0.2337], ["Ga", 0.1667, 0.3333, 0.2337], ["Ga", 0.3333, 0.6667, 0.2337], ["Ga", 0.3333, 0.1667, 0.2337], ["Ga", 0.5, 0.5, 0.2337], ["Ga", 0.6667, 0.8333, 0.2337], ["Ga", 0.5, 0.0, 0.2337], ["Ga", 0.6667, 0.3333, 0.2337], ["Ga", 0.8333, 0.6667, 0.2337], ["Ga", 0.8333, 0.1667, 0.2337], ["N", 0.1667, 0.6667, 0.2481], ["N", 0.3333, 1.0, 0.2481], ["N", 0.1667, 0.1667, 0.2481], ["N", 0.3333, 0.5, 0.2481], ["N", 0.5, 0.8333, 0.2481], ["N", 0.5, 0.3333, 0.2481], ["N", 0.6667, 0.6667, 0.2481], ["N", 0.8333, 1.0, 0.2481], ["N", 0.6667, 0.1667, 0.2481], ["N", 0.8333, 0.5, 0.2481], ["N", 0.0, 0.8333, 0.2481], ["N", 1.0, 0.3333, 0.2481], ["H", 0.3333, 1.0, 0.2711], ["H", 0.1667, 0.1667, 0.2711], ["H", 0.3333, 0.5, 0.2711], ["H", 0.5, 0.8333, 0.2711], ["H", 0.6667, 0.6667, 0.2711], ["H", 0.6667, 0.1667, 0.2711], ["H", 0.8333, 0.5, 0.2711], ["H", 0.0, 0.8333, 0.2711], ["H", 1.0, 0.3333, 0.2711], ["O", 0.3538, 0.8888, 0.732], ["O", 0.0197, 0.6437, 0.9057], ["Zr", 0.4303, 0.2781, 0.8029], ["O", 0.6983, 0.3395, 0.9551], ["O", 0.6755, 0.4795, 0.725], ["Zr", 0.2515, 0.7842, 0.8747], ["O", 0.313, 0.1667, 0.9596], ["Zr", 0.677, 0.5689, 0.8581], ["O", 0.6535, 0.9809, 0.91], ["O", 0.8143, 0.5854, 0.7866], ["O", 0.6982, 0.0874, 0.7369], ["O", 0.3209, 0.64, 0.6721], ["O", 0.4122, 0.9428, 0.8575], ["O", 0.6072, 0.4171, 0.8255], ["Zr", 0.8445, 0.8416, 0.7025], ["O", 0.003, 0.4859, 0.9578], ["O", 0.5079, 0.0257, 0.6726], ["O", 0.5032, 0.4999, 0.6736], ["O", 0.3257, 0.5643, 0.7256], ["O", 0.8973, 0.7367, 0.7321], ["Zr", 0.6223, 0.0579, 0.8629], ["O", 0.2991, 0.6561, 0.8431], ["Zr", 0.4829, 0.7818, 0.9269], ["O", 0.0819, 0.6216, 0.8006], ["O", 0.1901, 0.38, 0.8497], ["O", 0.9601, 0.9019, 0.797], ["Zr", 0.536, 0.3799, 0.9218], ["O", 0.1543, 0.8599, 0.7751], ["Zr", 0.6573, 0.1452, 0.9363], ["Zr", 0.0969, 0.0009, 0.7634], ["O", 0.0222, 0.4103, 0.902], ["Zr", 0.1719, 0.4954, 0.9345], ["O", 0.2505, 0.3869, 0.9108], ["O", 0.0288, 0.0745, 0.8498], ["O", 0.8485, 0.6813, 0.6754], ["Zr", 0.2244, 0.7295, 0.7653], ["O", 0.3773, 0.8801, 0.9128], ["Zr", 0.1388, 0.4882, 0.6995], ["O", 0.8228, 0.0967, 0.8565], ["O", 0.808, 0.7637, 0.8414], ["O", 0.9987, 0.0082, 0.958], ["Zr", 0.1766, 0.0382, 0.8626], ["Zr", 0.872, 0.4531, 0.9192], ["O", 0.9663, 0.026, 0.7306], ["O", 0.4814, 0.0098, 0.9609], ["O", 0.5052, 0.5924, 0.8386], ["Zr", 0.8885, 0.5612, 0.7092], ["O", 0.0919, 0.6111, 0.7294], ["Zr", 0.1638, 0.2007, 0.9347], ["Hf", 0.141, 0.4873, 0.8179], ["O", 0.6541, 0.2071, 0.8367], ["O", 0.8639, 0.6559, 0.9589], ["Zr", 0.1362, 0.17, 0.7012], ["O", 0.1849, 0.8447, 0.671], ["Zr", 0.9696, 0.7334, 0.8153], ["Zr", 0.7014, 0.1901, 0.6971], ["O", 0.6554, 0.8348, 0.9577], ["Zr", 0.9034, 0.2228, 0.7602], ["O", 0.872, 0.8451, 0.9079], ["Zr", 0.8334, 0.9559, 0.8255], ["Zr", 0.7857, 0.3874, 0.8181], ["Zr", 0.4928, 0.6542, 0.6952], ["O", 0.5049, 0.1801, 0.9148], ["Zr", 0.8258, 0.9697, 0.9295], ["O", 0.6505, 0.723, 0.7257], ["O", 0.2344, 0.1998, 0.7767], ["O", 0.6656, 0.8144, 0.6729], ["O", 0.8212, 0.1573, 0.6709], ["O", 0.1714, 0.904, 0.8992], ["O", 0.3337, 0.1747, 0.6731], ["O", 0.0882, 0.3086, 0.7274], ["O", 0.9871, 0.1447, 0.9099], ["O", 0.8119, 0.1365, 0.9593], ["Hf", 0.4881, 0.732, 0.811], ["O", 0.476, 0.4564, 0.7735], ["O", 0.9541, 0.3761, 0.8386], ["O", 0.8603, 0.564, 0.845], ["O", 0.4305, 0.8596, 0.7843], ["O", 0.8612, 0.3633, 0.717], ["O", 0.1575, 0.3408, 0.9637], ["O", 0.336, 0.6569, 0.9597], ["O", 0.3267, 0.1657, 0.837], ["O", 0.7258, 0.5026, 0.9021], ["O", 0.509, 0.1684, 0.7201], ["O", 0.485, 0.432, 0.8827], ["O", 0.54, 0.6897, 0.8981], ["O", 0.3333, 0.3224, 0.7206], ["Zr", 0.6813, 0.6161, 0.763], ["Zr", 0.9996, 0.2591, 0.8708], ["O", 0.3069, 0.5872, 0.7848], ["O", 0.0951, 0.3472, 0.7838], ["O", 0.6193, 0.8996, 0.8349], ["O", 0.6501, 0.7505, 0.788], ["O", 0.5061, 0.4723, 0.9564], ["Zr", 0.2747, 0.4043, 0.7586], ["Hf", 0.5066, 0.338, 0.7019], ["Hf", 0.3232, 0.0171, 0.9305], ["O", 0.6602, 0.3363, 0.6727], ["O", 0.5, 0.1725, 0.7823], ["O", 0.8237, 0.3224, 0.7794], ["O", 0.2585, 0.1481, 0.9033], ["O", 0.8551, 0.0752, 0.7893], ["O", 0.0079, 0.5255, 0.6726], ["Zr", 0.516, 0.0343, 0.7583], ["O", 0.129, 0.8422, 0.845], ["O", 0.1975, 0.0352, 0.7217], ["O", 0.1663, 0.8661, 0.9586], ["Zr", 0.3242, 0.9875, 0.6963], ["Zr", 0.3688, 0.5307, 0.8748], ["Zr", 0.9923, 0.7833, 0.9285], ["O", 0.2871, 0.6362, 0.901], ["O", 0.997, 0.002, 0.6729], ["O", 0.1537, 0.3332, 0.672], ["O", 0.7616, 0.2524, 0.8992]]}, "definitions": "The barrier for holes is the channel's valence edge less the insulator's, and that for electrons is the insulator's conduction edge less the channel's. By our own rule, the glass's valence edge passes over one filled level for every 20 anions, which in oxides usually puts it 0.2 to 0.7 eV under the highest, and with nitrogen can put it further. Its conduction edge passes over up to as many empty levels that are spread over fewer than ten atoms.", "notes_on_the_results": {"known_limit": "Against 12 measured cases on GaN and SiC, ten of this method's conduction edges were within about 0.8 eV, as often high as low. MgO's was about 3 eV too low, and that of an oxide of Al and Ti 1.5 eV too high. So a change in the barrier for electrons between insulators was no better than predicting none. "}, "run_times": ["r²SCAN and HSE06 on the channel's crystal (4 atoms): 11 s on 16 vCPUs (Intel Xeon).", "melt, quench and vibrations of the glass with PET-MAD, 6 runs (99 atoms): 2,124 to 2,845 s each on 4 vCPUs (AMD EPYC).", "r²SCAN relaxation of the glass in the DFT code, 6 runs (99 atoms): 138 to 307 s each on 16 vCPUs (AMD EPYC).", "levels of the glass in the DFT code, once with HSE06 and twice with dielectric-dependent PBE0, 6 runs (99 atoms): 221 to 571 s each on 16 vCPUs (AMD EPYC, Intel Xeon).", "melt and quench of the insulator on the channel with PET-MAD, 10 runs (282 atoms): 1,167 to 2,170 s each on 16 vCPUs (AMD EPYC, Intel Xeon).", "r²SCAN relaxation of the stack in the DFT code, 10 runs (372 atoms): 311 to 715 s each on 16 vCPUs (AMD EPYC, Intel Xeon)."]}